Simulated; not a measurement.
{"formula": "Ti4Co2Pt3", "space_group": "P-3m1", "property": "magnetic ground state among collinear orders", "method": {"name": "r²SCAN", "program": "dft", "known_error": "On metals of V to Ni other than oxides and halides in our tests, it told rightly whether a magnet has a net moment or is an antiferromagnet in 82 of 96, made strong magnets' net moments 14% too large on average, and gave moments to 13 of 22 that have no magnetic order. Its competing phases and elements may have used any of our builds. Put on one zero, their energies agreed within 0.13 meV per atom in nine of ten, but about one magnetic run in fifty ended in another state."}, "notes": ["The moments are spins alone, and a site's is that within a sphere whose radius is about 0.4 of its atom's shortest bond.", "A label such as Ti1 counts that element's sites, in the structure's order.", "The values with spin–orbit coupling rest on a further run, with no atom moved and the spins started along c. All the others leave it out.", "The polarisation is averaged over about 0.1 eV.", "Moments that are too large can reverse the polarisation's sign, as they do in iron.", "r²SCAN puts the magnetic metals Cr, Fe and Co too low in energy beside many of their compounds, so one that has been made can seem unstable, most of all where that element is among its competing phases.", "In our tests r²SCAN made most magnetic metals' net moments too large, a few by over half. A weak moment can be several times too large, and even a large one may not be real."], "caution": "Some of these results are doubtful; see the notes after them.", "values": {"magnetic_order": "ferromagnetic", "kind_of_order_is_decided_in_this_method": true, "net_moment_μB_per_formula_unit": 3.72, "magnetisation_T": 0.32, "site_moments_μB": {"Ti1": 0.13, "Co": 1.74, "Pt1": 0.15, "Pt2": 0.04}, "spin_polarisation_at_fermi_level_percent": 23, "with_spin_orbit": {"sizes_of_spin_moments_μB": {"Co": 1.75}, "net_spin_moment_μB_per_formula_unit": 3.78}, "without_it_on_the_same_k_points": {"sizes_of_spin_moments_μB": {"Co": 1.74}, "net_spin_moment_μB_per_formula_unit": 3.76}, "list_of_orders": [{"order": "parallel spins", "energy_meV_per_magnetic_atom": 0}, {"order": "spins opposed in all of the Co–Co pairs at 4.29 Å, none at 4.31 Å and none at 5.23 Å", "energy_meV_per_magnetic_atom": 1.4}, {"order": "spins opposed in all of the Co–Co pairs at 4.29 Å, all at 4.31 Å and all at 5.23 Å", "energy_meV_per_magnetic_atom": 10.3}, {"order": "spins opposed in none of the Co–Co pairs at 4.29 Å, all at 4.31 Å and all at 5.23 Å", "energy_meV_per_magnetic_atom": 22}]}, "structure": {"cell": {"a": 4.358, "c": 8.125}, "sites": [["Ti", "2c", 0, 0, 0.3373], ["Ti", "2d", "1/3", "2/3", 0.1101], ["Co", "2d", "1/3", "2/3", 0.7842], ["Pt", "1a", 0, 0, 0], ["Pt", "2d", "1/3", "2/3", 0.4147]], "relaxed_in": "r²SCAN", "starting_structure": "a calculated one from the Alexandria database"}, "ground_state": {"method": "r²SCAN", "program": "dft", "energy_above_hull_meV_per_atom": 75}, "notes_on_the_results": {"notes": ["By their coarse meshes of k-points, the list's energies can be several meV off.", "The crystal's relaxation moved far from the starting structure.", "The crystal's relaxation began in space group C2/m with 9 atoms in the primitive cell, and ended within 0.03 Å of the higher symmetry of space group P-3m1.", "This is the lowest state found from 41 collinear starts. The list's distances and energies, per Co, are from rougher runs with fewer k-points, on one structure close to the final one. With the two compared states relaxed and with the full k-points, the best other state lies 4.4 meV per Co higher. The list leaves out further states, from +28 up."]}}